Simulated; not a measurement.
{"formula": "MgRhP", "space_group": "Pnma", "property": "electric field gradients and quadrupole couplings", "method": {"name": "r²SCAN", "program": "dft", "known_error": "In our tests on 74 crystals, 83 quadrupole couplings of various elements lay typically 10% from the measured ones, and within 25% four times in five, though small ones can be far off."}, "notes": ["The gradients are for atoms at rest. Vzz is the tensor's principal value of largest size. A coupling is the size of eQVzz/h, for the isotope's tabulated quadrupole moment Q (Stone, IAEA, INDC(NDS)-0833, 2021)."], "caution": "Some of these results are doubtful; see the notes after them.", "values": {"sites": {"Mg": {"Vzz_1e21_V_per_m2": -0.58, "asymmetry": 0.52, "Vzz_axis": "at 56° to its shortest bond (to P)", "isotope": "25Mg", "quadrupole_coupling_size_MHz": 2.79, "highest_NQR_line_MHz": 0.798}, "Rh": {"Vzz_1e21_V_per_m2": 6.94, "asymmetry": 0.48}, "P": {"Vzz_1e21_V_per_m2": 2.3, "asymmetry": 0.87}}}, "structure": {"cell": {"a": 6.379, "b": 3.892, "c": 7.123}, "sites": [["Mg", "4c", 0.0189, 0.25, 0.1751], ["Rh", "4c", 0.1535, 0.25, 0.5622], ["P", "4c", 0.2849, 0.25, 0.8758]], "relaxed_in": "r²SCAN", "starting_structure": "a calculated one from the Open Quantum Materials Database"}, "ground_state": {"method": "r²SCAN", "program": "dft", "energy_above_hull_meV_per_atom": 31, "magnetic_order": "none"}, "notes_on_the_results": {"notes": ["At Rh and P, a coarser mesh of k-points may change the gradient by up to a quarter, or by 0.04 × 10²¹ V/m² where it is small.", "Where the asymmetry is near 1, Vzz's sign and axis say little."]}, "run_times": {"this_property": ["r²SCAN single point with electric field gradients, 2 runs (12 atoms): 7 s (540 k-points) and 12 s (1,092 k-points) on 16 vCPUs (AMD EPYC)."]}}